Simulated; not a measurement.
{"formula": "CaY2In2", "space_group": "P4/mbm", "property": "magnetic moments under pressure", "method": {"name": "r²SCAN, from cells of slightly less and more volume with the shape and atoms relaxed, at 0 K", "program": "dft", "known_error": "In our tests of r²SCAN on three strongly magnetic metals, the net moment's fall with pressure was within 12% of the measured one in two of them, but three times too small in YFe₂, and in 29 crystals whose d ln m/d ln V was 1 or more, another meta-GGA found no magnetic order in half, and typically differed by a factor of two in the rest."}, "notes": ["The remaining notes are on the crystal's structure and ground state.", "r²SCAN can give a metal moments that are too large, or that the real one lacks, and can choose the wrong order."], "values": {"log_moment_slope_with_log_volume": -0.28, "hydrostatic_bulk_modulus_GPa": 51.2}, "structure": {"cell": {"a": 8.481, "c": 4.09}, "sites": [["Ca", "2a", 0, 0, 0], ["Y", "4h", 0.1727, 0.6727, 0.5], ["In", "4g", 0.3749, 0.8749, 0]], "relaxed_in": "r²SCAN", "starting_structure": "a calculated one from the Alexandria database"}, "ground_state": {"method": "r²SCAN", "program": "dft", "energy_above_hull_meV_per_atom": 40, "magnetic_order": "ferromagnetic", "kind_of_order_is_decided_in_this_method": false}, "notes_on_the_results": {"notes": ["With 2% less and more volume (steps of 0.02 in ln V), and the shape and atoms relaxed, in the same magnetic order, the pressure changes by +1.07 and −0.98 GPa, which is a bulk modulus of 51.2 GPa. Each 1% of volume changes a by 0.24% and c by 0.52%.", "The integral of the spin density's size, which is 0.25 μB per atom, changes by +0.47% when squeezed and by −0.67% when stretched, so d ln m/d ln V is −0.28. The net moment changes by +0.004 and −0.008 μB per formula unit."]}, "run_times": {"this_property": ["r²SCAN relaxation in a fixed cell, 7 runs (10 atoms, 300 k-points, spin-polarised): from 12 s (1 step) to 25 s (2 steps) on 16 vCPUs, summing to 1.9 min."]}}